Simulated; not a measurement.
{"formula": "NaBaZrF7", "space_group": "Pnma", "property": "elastic stiffness", "method": {"name": "r²SCAN, from the stresses under strains of about 1% with the atoms relaxed, at 0 K", "program": "dft", "known_error": "In our tests of r²SCAN on semiconductors and insulators without moments, the bulk modulus was typically 6% from the measured one (167 crystals), and the shear modulus 4%, mostly too high (57)."}, "notes": ["The constants are the independent ones, in Voigt's notation, with x along a and y in the plane of a and b.", "The first three moduli are a polycrystal's, as Hill's means of Reuss's and Voigt's bounds, and they give the sound speeds and the Debye temperature. The hydrostatic bulk modulus is a single crystal's, in the limit of zero pressure. The minimum conductivity is Cahill's estimate of what vibrations alone would carry in the same solid fully disordered, at high temperature, and isn't the crystal's.", "An elastically stable crystal can still have unstable vibrations.", "The remaining notes are on the crystal's structure and ground state.", "The gap of a halide in r²SCAN is typically 25 to 35% too narrow, by our tests."], "values": {"bulk_modulus_GPa": 53.0, "shear_modulus_GPa": 26.3, "young_modulus_GPa": 67.6, "poisson_ratio": 0.29, "elastically_stable": true, "elastic_constants_GPa": {"C11": 76.9, "C12": 41.9, "C13": 34.2, "C22": 116, "C23": 29.7, "C33": 80.2, "C44": 19.6, "C55": 27.3, "C66": 32.2}, "density_g_per_cm3": 4.57, "hydrostatic_bulk_modulus_GPa": 52.2, "bulk_modulus_bounds_GPa": [52.2, 53.9], "shear_modulus_bounds_GPa": [25.5, 27.0], "universal_anisotropy_index": 0.32, "bulk_over_shear_modulus": 2.02, "young_moduli_along_x_y_z_GPa": [54.2, 91.5, 63.7], "linear_compressibilities_along_x_y_z_per_TPa": [7.36, 3.94, 7.87], "longitudinal_sound_speed_km_per_s": 4.39, "transverse_sound_speed_km_per_s": 2.4, "mean_sound_speed_km_per_s": 2.67, "debye_temperature_K": 330, "minimum_lattice_thermal_conductivity_W_per_m_K": 0.88}, "structure": {"cell": {"a": 9.064, "b": 5.539, "c": 11.132}, "sites": [["Na", "4c", 0.136, 0.25, 0.0543], ["Ba", "4c", 0.0278, 0.25, 0.6728], ["Zr", "4c", 0.2517, 0.25, 0.3596], ["F", "4c", 0.0203, 0.25, 0.3293], ["F", "8d", 0.0745, 0.5176, 0.8879], ["F", "8d", 0.1703, 0.0088, 0.4839], ["F", "8d", 0.2222, 0.0033, 0.2235]], "relaxed_in": "r²SCAN", "starting_structure": "a measured one from the Crystallography Open Database"}, "ground_state": {"method": "r²SCAN", "program": "dft", "energy_above_hull_meV_per_atom": 0, "magnetic_order": "none"}, "run_times": {"this_property": ["r²SCAN relaxation in a fixed cell for the elastic constants, 7 runs (40 atoms, 32 k-points): from 12 s (1 step) to 53 s (5 steps) on 16 vCPUs, summing to 3.9 min."]}}